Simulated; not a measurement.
{"film": "amorphous SrTiO₃", "guest": "Ti", "method": "Plane-wave PAW DFT in our DFT code, at Γ, in fixed periodic cells with one added atom of the guest. Many starts were proposed by a learned potential, and r²SCAN found every structure here, with a cutoff of 330 eV, coarse grids and a held total spin. Energies are single points at those structures, with a free spin and the program's search for lower electronic states, in r²SCAN, r²SCAN+rVV10 and PBEsol at 570 eV, and in HSE06 and DD-PBE0 at 510 eV. (The cutoffs are smooth, and the program's warnings quote their upper ends, 10% higher.) Another method may prefer another site, spin or path than r²SCAN's. DD-PBE0 is PBE0 with 1/ε∞ of exact exchange, here 0.26. A full shell with a wide gap was tested for a magnetic state only in r²SCAN. There is no spin–orbit coupling, and no thermal or zero-point term. A cell's highest filled and lowest empty Kohn–Sham levels are given where they lie at the guest, shifted for its images, which can put them outside the gap.", "cells": "The film is modelled by 6 periodic cells, with no surface, which were chosen from 8 for a low energy and a wide gap. First the learned potential PET-MAD-S 1.6 quenched them from the melt at a median rate of about 60 K/ps, with springs to keep hot anions from pairing. r²SCAN, in an earlier build of our DFT code, then aged each by keeping whichever of over 100 local disturbances lowered it, and r²SCAN+rVV10 relaxed it to zero stress. This record uses 2 of them.", "check_against_measurements": "We found no measured energy of solution or charge level to check these against. Ten ions' bonds in silica, two silicate glasses and As₂Se₃ were a mean of 3.7% from those in X-ray absorption, and mostly too long, which missed our mark of 3%. The measured ions have compensating charges nearby, which these lack, and six are in a glass of another composition.", "known_errors": "Cells scatter by a median 0.14 eV, and in 10 trials another seed's first search moved the stablest energy by a mean of 0.15 eV (each about 6% of a typical one), and at worst by 0.65 eV. In cells four times as large, 9 energies at charge +1 moved by a mean of 0.02 eV (about 1%), 16 at +2 by 0.10 eV (2%), and 10 at higher charges by 0.25 eV (5%), and at worst by 0.53 eV. About a tenth of charged sites have a potential that is centred away from the guest, and can be further off. VASP's r²SCAN, at the same structures, differed from 21 energies of solution by a mean of 0.04 eV (1.5%). A search twice as hard found a site over 0.1 eV lower for 16 of 81 charges, and ended that much higher for 3. Real films have rarer and deeper sites, and other defects, than a few small cells do, and their density may differ.", "film_alone": {"atoms_in_a_cell": {"O": 63, "Sr": 21, "Ti": 21}, "density_g_per_cm3": 4.22, "r²SCAN_permittivity_at_Γ_as_a_median_of_three_cells": {"static": 15.32, "optical": 3.8}, "gap_at_Γ_eV": {"r²SCAN": 3.57, "r²SCAN+rVV10": 3.56, "PBEsol": 3.17, "HSE06": 4.8, "DD-PBE0": 5.67}}, "definitions": "An energy of solution is that of moving one atom from its own crystal (hcp Ti, relaxed in each semilocal method on a dense mesh), or from the vacuum, to the lowest site found in a cell. Any electrons go to or from the middle of that method's gap. A real contact sets another Fermi level, and each eV higher adds the charge × 1 eV, so a negative energy needn't mean that the metal dissolves. A charge is the whole cell's, and needn't be the guest's oxidation state. Its images are corrected by Kumagai and Oba's scheme. Charges from 0 to +4 were tried. A learned potential relaxed over 100 starts in a cell, in its voids and its bonds, and at each charge r²SCAN relaxed the lowest few and some others. In cell 1 r²SCAN also started from low sites found there for Mo, Ru and Mn. In cell 2 r²SCAN also started from low sites found there for Mn, Ru and Mo. The guest replaces no atom, so a slow reaction with the film could end lower. A charge has values only if r²SCAN leaves no loose electron, hole or spin in the film in at least half of the cells, though the film's own bonds may take up or give a pair of electrons. A level under 0 or over the gap lies in a band. Two of the film's atoms count as bonded up to 0.33 Å over their covalent radii's sum, unless both are Si, Ge, B or P and they share two or more N, O or C neighbours. A bond is listed as broken or made only if their distance also changes by over 0.5 Å, and a metal's contacts with metals, Si or Ge aren't listed.", "stablest_charge_at_mid-gap": {"r²SCAN": "+4", "r²SCAN+rVV10": "+4", "PBEsol": "+4", "HSE06": "+4", "DD-PBE0": "+4"}, "its_mean_energy_of_solution_eV": {"from_its_crystal": {"r²SCAN+rVV10": -5.3, "PBEsol": -4.79}, "from_the_free_atom": {"r²SCAN": -9.85, "r²SCAN+rVV10": -10.17, "PBEsol": -10.61, "HSE06": -9.84, "DD-PBE0": -9.87}}, "references'_moments_μB": {"the_free_atom": {"r²SCAN": 4.0, "r²SCAN+rVV10": 4.0, "PBEsol": 4.0, "HSE06": 2.0, "DD-PBE0": 2.0}}, "methods_agree_on": {"the_sign_from_its_crystal": true, "the_sign_from_the_free_atom": true}, "by_charge": {"+4": {"mean_from_its_crystal_eV": {"r²SCAN+rVV10": -5.3, "PBEsol": -4.79}, "mean_from_the_free_atom_eV": {"r²SCAN": -9.85, "r²SCAN+rVV10": -10.17, "PBEsol": -10.61, "HSE06": -9.84, "DD-PBE0": -9.87}, "r²SCAN_lowest_sites": {"cell 1": {"from_its_crystal_eV": -5.81, "charge_correction_in_that_eV": 1.61, "film's_bonds_changed": {"broken": {"Sr–O": 22, "Ti–O": 7}, "made": {"Sr–O": 22, "Ti–O": 8}}, "neighbours_Å": "O 1.75, O 1.88, O 1.90, O 1.91, O 2.08", "guest's_Bader_charge_e": 2.24, "cell's_moment_μB": 0, "atoms_within_3.6_Å_of_the_guest_xyz": "O 0.86 1.46 -0.45; O -1.09 -0.03 1.53; O 0.24 -1.64 -0.93; O -1.65 0.36 -0.89; O 1.32 -1.01 1.24; Ti -2.81 0.61 0.62; Ti 1.29 -2.74 0.27; Sr -2.15 -2.27 -1.08; Ti 0.72 -1.72 3.00; Ti -1.08 1.06 3.23"}, "cell 2": {"charge_correction_in_that_eV": 1.51, "film's_bonds_changed": {"broken": {"Sr–O": 11, "Ti–O": 5}, "made": {"Sr–O": 13, "Ti–O": 3}}, "neighbours_Å": "O 1.81, O 1.85, O 1.90, O 1.93, O 2.02", "guest's_Bader_charge_e": 2.26, "cell's_moment_μB": 0, "atoms_within_3.6_Å_of_the_guest_xyz": "O -1.59 -0.82 0.28; O 0.16 1.30 -1.32; O 1.04 -1.01 -1.24; O 1.34 -0.46 1.32; O -0.62 1.17 1.52; Ti 0.09 -0.57 2.80; Ti -2.48 0.57 1.62; Ti 1.25 0.18 -2.77; Sr -1.00 3.24 0.17; O 2.78 1.99 -0.32; Ti 1.09 -2.98 -1.39; Sr 3.53 -0.28 -0.39"}}}}, "charges_with_no_value": {"0": "In r²SCAN an electron lies in the film, away from the guest, in most or all of the cells.", "+1": "In r²SCAN an electron lies in the film, away from the guest, in most or all of the cells.", "+2": "In r²SCAN an electron lies in the film, away from the guest, in most or all of the cells.", "+3": "In r²SCAN an electron lies in the film, away from the guest, in most or all of the cells."}, "run_times": ["the guest's starting places, by geometry alone, 2 runs: 5 s each on 4 vCPUs (AMD EPYC 9755).", "relaxations with a learned potential, and not DFT, 20 runs (106 atoms): 3 to 21 s each on one shared H100.", "relaxations at each charge, in r²SCAN at the searches' cutoff, in our DFT code, 2 runs (106 atoms): 97 to 192 s each on one H100.", "relaxations at each charge, in r²SCAN at the searches' cutoff, in our DFT code, 10 runs (106 atoms): 158 to 2,158 s each on 4 vCPUs (AMD EPYC, AMD EPYC 9755, Intel Xeon).", "single points in r²SCAN, then r²SCAN+rVV10, then PBEsol, with the search for lower states, in our DFT code, 10 runs (105 to 106 atoms): 117 to 892 s each on 8 vCPUs (AMD EPYC, AMD EPYC 9755).", "single points in HSE06, then DD-PBE0, with the search for lower states, in our DFT code, 2 runs (105 atoms): 17 to 21 s each on one H200.", "relaxations of the film with the guest taken out, in r²SCAN at the searches' cutoff, in our DFT code, 2 runs (105 atoms): 443 to 964 s each on 4 vCPUs (AMD EPYC 9755).", "single points in r²SCAN, with the search for lower states, in our DFT code, 2 runs (105 atoms): 330 to 432 s each on 8 vCPUs (AMD EPYC 9755).", "single points in HSE06, then DD-PBE0, with the search for lower states, in our DFT code, 8 runs (106 atoms): 16 to 56 s each on one H100.", "the free atom in r²SCAN, in our DFT code (1 atoms): 245 s on 8 vCPUs (AMD EPYC).", "the free atom in r²SCAN+rVV10, in our DFT code (1 atoms): 95 s on 8 vCPUs (AMD EPYC).", "the free atom in PBEsol, in our DFT code (1 atoms): 60 s on 8 vCPUs (AMD EPYC).", "the free atom in HSE06, in our DFT code (1 atoms): 80 s on 8 vCPUs (AMD EPYC).", "the free atom in DD-PBE0, in our DFT code (1 atoms): 159 s on 8 vCPUs (AMD EPYC 9755).", "the guest's own crystal, relaxed in r²SCAN, in our DFT code (2 atoms): 14 s on 8 vCPUs (AMD EPYC).", "the guest's own crystal, relaxed in r²SCAN+rVV10, in our DFT code (2 atoms): 18 s on 8 vCPUs (AMD EPYC).", "the guest's own crystal, relaxed in PBEsol, in our DFT code (2 atoms): 10 s on 8 vCPUs (AMD EPYC)."]}